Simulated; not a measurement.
{"material": "amorphous Si₃₈As₂₉Se₃₃", "nominal_atomic_percent": {"As": 29.0, "Se": 33.0, "Si": 38.0}, "how_its_cells_were_made": "A learned potential (a NEP) cooled 6 melts of about 100 atoms (starting temperature 1200 K) at 0.7 K/ps, under 0.3 GPa, and another, PET-MAD, annealed them. VASP, in r²SCAN+rVV10 without spin, then relaxed each glass's atoms and volume at 0 K. The melts were cooled under a load, which was chosen to bring six trial glasses near their measured densities. So fast a quench leaves more disorder than a real glass has, and the composition may really crystallise or unmix.", "cell": "Number 3 of 6. One cell's values scatter about the glass's.", "atoms_in_the_cell": {"As": 28, "Se": 32, "Si": 37}, "structure": {"method": "A learned potential's quench, last relaxed in r²SCAN+rVV10 by our DFT code.", "cubic_cell_side_angstrom": 13.594, "positions_angstrom": {"As": [[4.65, 12.75, 8.79], [2.58, 11.39, 9.21], [0.15, 0.82, 7.86], [9.23, 6.6, 4.87], [8.37, 6.12, 2.65], [6.78, 1.21, 4.85], [6.69, 3.72, 4.99], [2.36, 1.74, 12.14], [3.34, 11.48, 5.05], [7.98, 2.22, 1.84], [13.26, 12.08, 7.01], [3.81, 12.43, 0.87], [1.87, 1.01, 6.07], [6.16, 10.75, 9.24], [10.54, 3.5, 6.07], [6.91, 0.04, 1.06], [12.61, 1.05, 3.75], [4.71, 0.94, 1.77], [6.33, 9.11, 4.76], [6.19, 11.16, 11.76], [7.45, 0.69, 7.21], [0.18, 1.79, 13.36], [12.11, 5.45, 6.22], [4.03, 9.92, 12.18], [12.39, 8.88, 6.07], [9.01, 1.49, 3.92], [1.24, 11.25, 3.76], [2.8, 12.94, 12.24]], "Se": [[1.51, 5.58, 0.24], [11.51, 3.69, 2.13], [0.22, 11.38, 0.44], [10.24, 3.35, 12.53], [4.59, 5.25, 2.13], [1.62, 6.04, 4.19], [9.07, 4.31, 7.81], [2.0, 2.82, 2.73], [6.95, 12.2, 3.03], [13.28, 4.74, 10.52], [12.72, 12.43, 10.84], [10.64, 12.02, 1.97], [9.51, 9.53, 11.56], [3.42, 5.62, 10.31], [11.96, 7.66, 2.28], [5.88, 1.56, 11.72], [12.85, 7.95, 11.88], [7.79, 9.71, 1.18], [7.0, 4.78, 12.79], [9.81, 12.0, 8.79], [4.3, 3.42, 5.15], [9.28, 13.35, 12.14], [9.99, 5.94, 10.66], [3.26, 8.95, 2.23], [6.37, 7.2, 6.29], [9.75, 11.75, 5.44], [1.83, 4.22, 7.74], [9.64, 8.4, 7.92], [1.12, 8.06, 8.89], [5.55, 3.56, 8.68], [10.79, 1.92, 9.54], [6.81, 7.38, 9.99]], "Si": [[0.7, 1.09, 1.99], [12.9, 13.21, 12.97], [10.72, 13.39, 10.34], [0.37, 13.08, 5.0], [4.12, 9.66, 9.8], [12.11, 6.66, 10.11], [3.4, 6.03, 12.53], [4.08, 4.44, 7.13], [4.8, 7.84, 12.95], [11.4, 7.17, 4.49], [9.02, 7.89, 10.04], [11.26, 4.99, 0.21], [10.77, 0.01, 0.31], [1.1, 8.82, 6.71], [13.22, 5.78, 12.58], [2.67, 7.59, 5.52], [11.71, 7.4, 7.83], [9.1, 12.78, 3.5], [1.64, 12.54, 1.83], [4.23, 6.76, 7.01], [11.45, 1.52, 7.35], [10.18, 2.22, 0.91], [9.72, 13.47, 7.0], [0.74, 4.6, 5.76], [10.07, 6.83, 1.12], [7.25, 3.07, 7.21], [0.74, 2.5, 4.63], [3.93, 9.23, 4.41], [4.9, 13.11, 11.17], [6.96, 8.07, 2.6], [6.87, 7.02, 12.27], [8.71, 8.2, 13.29], [1.87, 11.03, 6.96], [4.36, 2.21, 13.36], [4.85, 4.51, 13.57], [3.37, 7.56, 9.07], [4.92, 7.5, 1.64]]}}, "density": {"method": "The volume that VASP's r²SCAN+rVV10 gave after the learned potential's quench.", "known_error": "It was about 4% under the measured density in 32 chalcogenide glasses and films.", "g_per_cm3": 3.74}, "thermal_conductivity": {"method": "Calculated by the harmonic theory of Allen and Feldman, in r²SCAN+rVV10 without spin, by our plane-wave PAW DFT code. That relaxed the cell's atoms again at its volume, to 0.003 eV/Å, and found its force constants by perturbation theory, at 300 eV and Γ. They were interpolated to 4×4×4 wavevectors, with the long-ranged forces of the Born charges. A mode's diffusivity sums its couplings to the others by the heat flux, and we gave that sum's delta function a Gaussian's standard deviation of 0.61 meV, which is four spacings of the lower half of the modes. The modes have Bose–Einstein statistics, and the structure is frozen at every temperature. Anharmonicity, the long free paths of sound waves, any electrons' heat and a film's interfaces are left out.", "known_error": "It usually reads low, and it failed its check on changes. For about 35 chalcogenide glasses and films at room temperature, it gave a median of about 0.75 of the measured value, and 0.6 to 1.15 for eight in ten. Most bulk selenides read about 0.7, as did Ge₂Sb₂Te₅, the best-measured film, while one laboratory's films and two Te-rich glasses mostly read high. It followed the changes among bulk Ge–Ga–Se glasses, but among like tellurides it did worse than assuming none. Other temperatures are unchecked, and many such glasses soften or crystallise below 600 K.", "at_300_k_w_per_m_k": 0.204, "along_x_y_and_z_at_300_k_w_per_m_k": [0.213, 0.169, 0.23], "by_temperature_w_per_m_k": {"100 K": 0.17, "150 K": 0.187, "200 K": 0.196, "250 K": 0.201, "300 K": 0.204, "400 K": 0.207, "500 K": 0.209, "600 K": 0.21}}, "dielectric_response": {"method": "Perturbation theory in r²SCAN+rVV10 by our DFT code, on one shifted k-point, with the ions' part from the harmonic modes at Γ. One soft mode can dominate that part in a cell.", "known_error": "These weren't checked against measurements, and defect levels in a quenched cell's gap can inflate them. In 99 chalcogenide cells the electronic constant was a median 6% above that of a method in VASP, and the static one 9%.", "electronic_dielectric_constant": 8.15, "static_dielectric_constant": 9.83, "mean_born_charges_e": {"As": -0.35, "Se": -1.38, "Si": 1.46}}, "run_times": ["r²SCAN+rVV10 relaxation, perturbation theory with a field and Allen–Feldman sums in our DFT code (97 atoms): 592 s on 16 vCPUs (AMD EPYC)."]}